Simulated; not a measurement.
{"formula": "Tl2Mn(SO4)2·6H2O", "space_group": "P2_1/c", "property": "lattice thermal conductivity", "of": {"temperature_K": 600}, "method": {"name": "the phonons' Boltzmann equation with three-phonon, four-phonon and isotope scattering but none by spins, and wave-like tunnelling between branches, on forces from r²SCAN+U+rVV10", "program": "The DFT code, phono3py 4.13 and FourPhonon 1.3, with our own scripts for the force constants", "known_error": "In our tests near 300 K, some in PBEsol, crystals that were too anharmonic for this method or had imaginary modes came out at 0.3 to 4 times the measured value."}, "notes": ["The crystal is taken as perfectly ordered, and any mixing of its elements on one kind of site, as in a solid solution, would usually lower the conductivity, and greatly if their masses differ widely.", "The forces are those of the ferromagnetic state that was calculated, at 0 K. Heat that the spins carry is left out, and so is their scattering of phonons. That scattering would lower the lattice's part, above all where the spins are disordered. In our test at 300 K, MnF₂, MnO and MnTe, and NiO and Fe₂O₃ with a U, came out at 0.7 to 1.4 times their measured conductivities, but Cr₂O₃ at 3.4 times.", "Wavevectors q are in the reciprocal axes of the conventional cell.", "The vibrations are calculated without spin–orbit coupling, which can shift them with such heavy atoms.", "The remaining notes are on the crystal's structure and ground state.", "In our tests on oxides of divalent Mn or Ni, the gap in r²SCAN with a U was mostly too narrow, by up to 1.8 eV.", "With spin–orbit coupling a gap in r²SCAN+U+rVV10 is usually too narrow, so it needn't be nearer the real one than the gap without.", "r²SCAN+U+rVV10 can choose the wrong magnetic order, or give one to a crystal that really has none."], "caution": "Some of these results are doubtful; see the notes after them.", "values": {"conductivity_W_per_m_K": null}, "structure": {"cell": {"a": 6.144, "b": 12.361, "c": 9.17, "beta": 106.44}, "sites": [["Tl", "4e", 0.3549, 0.1528, 0.6433], ["Mn", "2a", 0, 0, 0], ["H", "4e", 0.007, 0.694, 0.6509], ["H", "4e", 0.0698, 0.6016, 0.7759], ["H", "4e", 0.0964, 0.1258, 0.2598], ["H", "4e", 0.328, 0.0936, 0.2277], ["H", "4e", 0.335, 0.6517, 0.5229], ["H", "4e", 0.3564, 0.5631, 0.4065], ["S", "4e", 0.2623, 0.6297, 0.087], ["O", "4e", 0.0284, 0.1192, 0.8269], ["O", "4e", 0.0469, 0.6724, 0.1087], ["O", "4e", 0.1692, 0.1136, 0.1789], ["O", "4e", 0.2156, 0.5607, 0.9503], ["O", "4e", 0.3175, 0.5736, 0.5021], ["O", "4e", 0.383, 0.5637, 0.2215], ["O", "4e", 0.4111, 0.7214, 0.0735]], "relaxed_in": "r²SCAN+U+rVV10 (U = 1.7 eV on Mn)", "starting_structure": "a calculated one from the Materials Project"}, "ground_state": {"method": "r²SCAN+U+rVV10", "program": "dft", "energy_above_hull_meV_per_atom": 0, "magnetic_order": "ferromagnetic", "kind_of_order_is_decided_in_this_method": false}, "notes_on_the_results": {"notes": ["The conductivity isn't settled, since at 600 K the calculated widths of its phonons are on average 57.5% of their frequencies, counting none as over 100%, and we trust this perturbation theory only up to 8%. Without four-phonon scattering, whose calculated rates are unsure once they are so high, the mean width would be 14.2%. The fitted force constants give no imaginary phonon.", "The solution itself came to 2.31 W/(m K), as a mean over directions. That and the figures below may be far off, and count as no values. In our tests, crystals that were too anharmonic mostly came out at 0.4 to 0.9 times their measured conductivities, but CuI at 4 times. The force constants were fitted to the forces in 70 randomly displaced supercells, with Born charges found by perturbation theory with PBEsol+U, on the crystal as relaxed in that, with a U of 3.9 eV on Mn.", "By direction, the solution came to 2.13 W/(m K) along a, 2.30 along b and 2.57 along c, and its principal values are 2.03, 2.30 and 2.59. The lowest lies 8° from the normal to b and c.", "The heat capacity is 2.80 MJ/(m³ K). In displacements as large as classical thermal motion's, the cubic forces are 24% of the harmonic ones. The strongest bonds set that figure, which says little of a loosely held atom. Over all the modes, most of which carry little heat, the phonons' widths are on average 57.5% of their frequencies, and would be 14.2% without four-phonon scattering. Four-phonon collisions make 55% of the scattering of those that carry the heat.", "Half of the heat is carried by phonons below 33 cm⁻¹, and nine tenths below 321, in a spectrum that reaches 3508 and whose widest gap runs from 1668 to 3252. Half is carried by free paths of over 0.22 nm, in modes that hold 1.4% of the heat capacity. Half is carried by phonons that are faster than 1.0 km/s, and half by those that live longer than 0.30 ps. These medians follow whichever modes still carry the heat, so more scattering can raise them.", "By frequency, in steps of 100 cm⁻¹ from zero, the shares of the heat are 67, 15, 7, 5, 2 and 0%, with 5% above 600. By branch, counted from the lowest at each wavevector, the first 6 carry 19, 23, 4, 2, 2 and 1%, and the other 180 together 50%.", "These are the 8 modes with the largest shares of the heat on this mesh of 45 wavevectors, each with its number of equivalent wavevectors, its frequency, speed and lifetime, and their joint share: branch 2 at q = (1/5, 1/3, 0), ×4, 22 cm⁻¹, 1.3 km/s, 1.8 ps, 9.6%; branch 2 at q = (1/5, 0, 0), ×2, 18 cm⁻¹, 1.3 km/s, 2.1 ps, 6.8%; branch 1 at q = (0, 1/3, 0), ×2, 8 cm⁻¹, 1.1 km/s, 3.0 ps, 5.4%; branch 1 at q = (1/5, 1/3, 0), ×4, 19 cm⁻¹, 1.3 km/s, 1.1 ps, 5.1%; branch 1 at q = (1/5, 0, 0), ×2, 13 cm⁻¹, 1.3 km/s, 1.4 ps, 4.4%; branch 2 at q = (0, 1/3, 0), ×2, 13 cm⁻¹, 1.4 km/s, 1.2 ps, 3.4%; branch 2 at q = (0, 1/3, 1/3), ×4, 24 cm⁻¹, 0.77 km/s, 0.93 ps, 1.9%; branch 5 at q = (0, 1/3, 0), ×2, 29 cm⁻¹, 1.6 km/s, 0.37 ps, 1.5%. The modes nearest Γ also stand for the longer waves that the mesh misses, so their shares, and those of the lowest frequencies, depend on the mesh. The four-phonon rates are sampled at random, so the lifetime and share of a mode that is scattered mostly that way can be far off.", "It would be 3% higher without four-phonon scattering, the same with one isotope of each element, and the same by relaxation times, which treat every collision as resisting the flow. Tunnelling between modes gives 99% of it, or 2.3 W/(m K), which is left out of the shares of the heat above. In grains of 100 nm, whose walls scatter every phonon, it is 2.31 W/(m K), or 100% as much. That includes 2.3 W/(m K) of tunnelling, which was calculated again with the walls' scattering added to the modes' widths. Of the heat in those grains, tunnelling aside, half is carried below 34 cm⁻¹ and nine tenths below 323, and the lowest three branches carry 45%. With tunnelling, the conductivity within such a grain is 2.13 W/(m K) along a, 2.30 along b and 2.57 along c. Tunnelling isn't calculated again for the mean values without four-phonon scattering and with one isotope of each element, but is held at 2.3 W/(m K).", "By the fitted force constants, the lowest optical mode at Γ is 26 cm⁻¹, moving the atoms mostly along a, with 62% of its kinetic energy on Tl and 23% on O; and the lowest mode of the waves that double the cell, at q = (0, 1/2, 0), is 13 cm⁻¹, moving the atoms mostly along a, with 56% of its kinetic energy on Tl and 28% on O. Under 40 cm⁻¹ the fit can be off by tens of cm⁻¹, and can hide a weak instability. A mode can be low because its atoms are heavy, so these shares needn't show which atom is held most loosely.", "At 600 K its phonons are strongly damped. Heat then also shifts their frequencies, which is left out, and can change the value by a third or more. The widths and the four-phonon share may be too high, and the conductivity too low, since the crystal has stiff bonds, with phonons up to 3508 cm⁻¹, and where such bonds swing, as in a molecular ion, this method can overstate four-phonon scattering. Hydrogen's zero-point motion is large, and its effect on the force constants is left out. In our test, r²SCAN gave LiH 1.5 times its measured conductivity, and NaH 3 times a pressed pellet's.", "A separate calculation of its harmonic spectrum, by frozen waves, found no imaginary mode at its own wavevectors.", "The remaining notes are on the crystal's structure and ground state.", "The crystal's strongest bonds, judged by their lengths, formed layers before its relaxation, and now form a three-dimensional network.", "The magnetic order is undecided, since the lowest states are too close to rank with confidence.", "The ground state's band edges weren't searched for again with spin–orbit coupling, so its gap with that may be too wide."]}, "run_times": {"this_property": ["Drawing of randomly displaced supercells: 12 s on 4 vCPUs (Intel Xeon).", "r²SCAN+U+rVV10 single point, 74 runs (spin-polarised): from 20 s (186 atoms, 1 k-point) to 3.0 min (310 atoms, 4 k-points) on 16 vCPUs (Intel Xeon), summing to 77 min.", "PBEsol+U single point (62 atoms, 12 k-points, spin-polarised): 14 s on 16 vCPUs (Intel Xeon).", "PBEsol+U relaxation, 2 runs (62 atoms, spin-polarised): 63 s (12 k-points, 10 steps) and 73 s (63 k-points, 2 steps) on 16 vCPUs (Intel Xeon).", "PBEsol+U single point with band energies, 3 runs (62 atoms, 63 k-points, spin-polarised): from 64 s (bands at 17 k-points) to 2.7 min (bands at 71 k-points) on 16 vCPUs (Intel Xeon), summing to 4.8 min.", "PBEsol+U DFPT permittivity and Born charges with their ground state (62 atoms, 12 k-points, further k-points of its own for the field's response, spin-polarised): 3.0 min on 16 vCPUs (Intel Xeon).", "phono3py and FourPhonon, phonon Boltzmann transport with three-phonon scattering and randomly sampled four-phonon processes, after a fit of force constants to given forces (62 atoms, 45 three-phonon q-points): 25 min on 32 vCPUs (AMD EPYC).", "Together these used 37 vCPU-hours."]}}